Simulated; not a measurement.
{"formula": "Cu3(C6H5O2N2)2(N3)4·2H2O", "space_group": "P-1", "property": "a calculation that gave no result", "of": {"calculation": "magnetocrystalline anisotropy", "settings": {"functional": "r2SCAN", "self-consistent": false}}, "method": {"name": "magnetocrystalline anisotropy, for the crystal as relaxed in r²SCAN+rVV10", "program": "dft"}, "notes": ["The remaining notes are on the crystal's structure and ground state.", "r²SCAN makes azides too stable beside N₂. So an azide can seem stable though the real one would release energy by giving off N₂.", "Without a U, the gap in r²SCAN+rVV10 of a compound with moments on an open d shell can be several times too narrow.", "r²SCAN+rVV10 can choose the wrong magnetic order, or give one to a crystal that really has none."], "caution": "The crystal's structure or ground state is in some doubt; see the notes after the results.", "structure": {"cell": {"a": 6.019, "b": 9.896, "c": 10.585, "alpha": 111.99, "beta": 101.89, "gamma": 105.39}, "sites": [["Cu", "1a", 0, 0, 0], ["Cu", "2i", 0.2574, 0.5146, 0.502], ["C", "2i", 0.0459, 0.9436, 0.736], ["C", "2i", 0.1171, 0.9652, 0.2473], ["C", "2i", 0.2051, 0.9162, 0.3467], ["C", "2i", 0.3193, 0.8499, 0.1042], ["C", "2i", 0.4027, 0.7968, 0.2033], ["C", "2i", 0.4516, 0.3042, 0.8241], ["O", "2i", 0.0906, 0.8968, 0.6217], ["O", "2i", 0.1307, 0.9226, 0.8454], ["O", "2i", 0.4104, 0.7627, 0.5616], ["N", "2i", 0.0654, 0.5442, 0.6385], ["N", "2i", 0.0846, 0.521, 0.7438], ["N", "2i", 0.103, 0.5035, 0.846], ["N", "2i", 0.1751, 0.9309, 0.1268], ["N", "2i", 0.3155, 0.2726, 0.1218], ["N", "2i", 0.345, 0.8317, 0.324], ["N", "2i", 0.3725, 0.3661, 0.2396], ["N", "2i", 0.4419, 0.4693, 0.3616], ["H", "2i", 0.1599, 0.9446, 0.4451], ["H", "2i", 0.2974, 0.811, 0.597], ["H", "2i", 0.3233, 0.2807, 0.7221], ["H", "2i", 0.367, 0.8265, 0.007], ["H", "2i", 0.3549, 0.2891, 0.8972], ["H", "2i", 0.4113, 0.7782, 0.4751], ["H", "2i", 0.4236, 0.5723, 0.1231]], "relaxed_in": "r²SCAN+rVV10", "starting_structure": "a measured one from the Crystallography Open Database"}, "ground_state": {"method": "r²SCAN+rVV10", "program": "dft", "energy_above_hull_meV_per_atom": 316, "magnetic_order": "ferromagnetic", "kind_of_order_is_decided_in_this_method": false}, "notes_on_the_results": {"notes": ["The anisotropy is not settled, since second variation couldn't be solved, and self-consistent runs alone aren't made for an order of so low a symmetry. The finest k-mesh has 45 points, with a smearing of 0.05 eV.", "The remaining notes are on the crystal's structure and ground state.", "Its volume ends 6% smaller than in the measured structure from which it began. The calculation leaves out thermal and zero-point expansion.", "The magnetic order is undecided, since the lowest states are too close to rank with confidence."]}, "run_times": {"this_calculation": ["r²SCAN single point with force-theorem magnetic anisotropy, stopped by an error (51 atoms, 45 k-points, spin-polarised): 2.2 min on 16 vCPUs (AMD EPYC).", "r²SCAN single point (51 atoms, 45 k-points, spin-polarised): 63 s on 16 vCPUs (AMD EPYC).", "pymatgen, Ewald sums of magnetic dipoles: 2 s on 4 vCPUs (AMD EPYC).", "Together these used 52 vCPU-minutes."]}}